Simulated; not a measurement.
{"formula": "Y6Rh2C", "space_group": "P2_1/c", "property": "electric field gradients and quadrupole couplings", "method": {"name": "r²SCAN", "program": "dft", "known_error": "In our tests on 74 crystals, 83 quadrupole couplings of various elements lay typically 10% from the measured ones, and within 25% four times in five, though small ones can be far off."}, "notes": ["The gradients are for atoms at rest. Vzz is the tensor's principal value of largest size. A site's number counts its element's sites in the structure's order."], "caution": "Some of these results are doubtful; see the notes after them.", "structure": {"cell": {"a": 6.552, "b": 7.068, "c": 11.397, "beta": 124.01}, "sites": [["Y", "4e", 0.1258, 0.0457, 0.2435], ["Y", "4e", 0.2347, 0.6969, 0.0629], ["Y", "4e", 0.368, 0.1727, 0.0588], ["Rh", "4e", 0.2883, 0.0913, 0.7552], ["C", "2a", 0, 0, 0]], "relaxed_in": "r²SCAN", "starting_structure": "a calculated one from the Alexandria database"}, "values": {"sites": {"Y1": {"Vzz_1e21_V_per_m2": -8.38, "asymmetry": 0.76}, "Y2": {"Vzz_1e21_V_per_m2": 10.5, "asymmetry": 0.84}, "Y3": {"Vzz_1e21_V_per_m2": 8.76, "asymmetry": 0.93}, "Rh": {"Vzz_1e21_V_per_m2": 10.0, "asymmetry": 0.39}, "C": {"Vzz_1e21_V_per_m2": 0.4, "asymmetry": 0.92, "Vzz_axis": "towards a neighbouring Y"}}}, "ground_state": {"method": "r²SCAN", "program": "dft", "energy_above_hull_meV_per_atom": 23, "magnetic_order": "none"}, "notes_on_the_results": {"notes": ["By Löwdin's projections, C's p orbital along the axis of Vzz holds 1.17 electrons, and the two across it 1.18 each on average. These counts move charge from anions to cations, so they compare only between sites with like neighbours, and to about 0.03 electron. In our tests an imbalance of under 0.2 electron followed the gradient poorly.", "At Y1, Y2, Y3 and Rh, a coarser mesh of k-points may change the gradient by up to a quarter, or by 0.04 × 10²¹ V/m² where it is small.", "Where the asymmetry is near 1, Vzz's sign and axis say little."]}, "run_times": {"this_property": ["r²SCAN single point with electric field gradients, 2 runs (18 atoms): 17 s (200 k-points) and 29 s (420 k-points) on 16 vCPUs (AMD EPYC).", "r²SCAN single point (18 atoms, 200 k-points): 29 s on 16 vCPUs (AMD EPYC).", "Together these used 20 vCPU-minutes."]}}